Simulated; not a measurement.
{"formula": "Mg5Ni6In", "space_group": "Cmmm", "property": "electric field gradients and quadrupole couplings", "method": {"name": "r²SCAN", "program": "dft", "known_error": "In our tests on 74 crystals, none a known magnet or with a U, 83 quadrupole couplings lay typically 10% from the measured ones, but small ones can be far off, and in four salts with nearly degenerate d orbitals Fe's Mössbauer splittings were mostly 1.6 to 3 times too large."}, "notes": ["Spin–orbit coupling is left out, which can move the gradients at and beside In. In our tests it moved some heavy elements' by next to nothing, and Bi's in Bi₂Se₃ by over half.", "The gradients are those of the magnetic state, whose order, uneven filling of the orbitals or slight distortion can give a site a gradient or an asymmetry that the structure's symmetry forbids."], "caution": "Some of these results are doubtful; see the notes after them.", "structure": {"cell": {"a": 4.289, "b": 12.874, "c": 6.069}, "sites": [["Mg", "2a", 0, 0, 0], ["Mg", "4i", 0, 0.3326, 0], ["Mg", "4j", 0, 0.3322, 0.5], ["Ni", "4l", 0, 0.5, 0.2466], ["Ni", "8n", 0, 0.1672, 0.2493], ["In", "2d", 0, 0, 0.5]], "relaxed_in": "r²SCAN", "starting_structure": "a calculated one from the Alexandria database"}, "values": {"sites": null}, "ground_state": {"method": "r²SCAN", "program": "dft", "energy_above_hull_meV_per_atom": 48, "magnetic_order": "ferromagnetic"}, "notes_on_the_results": {"notes": ["The gradients are for atoms at rest. Vzz is the tensor's principal value of largest size, in 10²¹ V/m², and η its asymmetry. C_Q is the size of eQVzz/h, for ¹¹⁵In, which has spin 9/2 and Q = +772 mb (Stone, IAEA, INDC(NDS)-0833, 2021). A site's number counts its element's sites in the structure's order. None is given as a value, since a gradient at In didn't settle.", "The gradient at In didn't settle, since its Vzz of about +0.22 changes by 0.05 on a coarser mesh of k-points.", "Vzz at other sites: Mg1 +0.40, Mg2 −0.08 (with η = 0.86, so of unsure sign), Mg3 −0.18, Ni1 +0.41, Ni2 −0.24. Vzz at Ni2 is unsure, since it changes much with the k-points.", "At another element's site that isn't called unsure, a coarser mesh of k-points may change the gradient by up to a quarter, or by 0.04 × 10²¹ V/m² where it is small.", "The remaining notes are on the crystal's structure and ground state.", "The crystal's relaxation began in space group P2/m with 12 atoms in the primitive cell, and ended within 0.03 Å of the higher symmetry of space group Cmmm.", "DFT often gives a metal weak moments that the real one lacks, so this one's may not be real."]}, "run_times": {"this_property": ["r²SCAN single point with electric field gradients, 2 runs (12 atoms, spin-polarised): 43 s (1,050 k-points) and 54 s (540 k-points) on 16 vCPUs."]}}